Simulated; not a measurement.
{"formula": "YBiNi2O6", "space_group": "R3", "property": "surface energy and band edges", "of": {"face": "(0 1 -1 2)", "terminations": ["O, with O at 0.15 Å and 2 Ni at 0.42 Å beneath it as cut", "2 O, with Y at 0.31 Å beneath it as cut"]}, "method": {"name": "r²SCAN+U (U = 2.4 eV on Ni) on a slab, with HSE06 for the band edges that are marked so", "program": "dft"}, "notes": ["The cut breaks 6.5 Ni–O (2.03 to 2.07 Å), 3.3 Bi–O (2.11 Å) and 3.3 Y–O (2.20 Å) bonds per nm², for the two new faces together.", "The slab's two sides differ, so its energy and stress are their means, and any pair of numbers is in the order of the terminations.", "With a U, the d or f electrons at a face may have several states, and no other was sought.", "The slab is bare and stoichiometric. A learned potential (PET-OMat) chose its cut and starting positions, from which r²SCAN+U relaxed it, with its middle held.", "The values leave out spin–orbit coupling.", "The remaining notes are on the crystal's structure and ground state.", "In our tests on oxides of divalent Mn or Ni, the gap in r²SCAN with a U was mostly too narrow, by up to 1.8 eV.", "r²SCAN+U can choose the wrong magnetic order, or give one to a crystal that really has none."], "caution": "Some of these results are doubtful; see the notes after them.", "structure": {"cell": {"a": 5.374, "c": 14.348}, "sites": [["Y", "3a", 0, 0, 0], ["Bi", "3a", 0, 0, 0.4895], ["Ni", "3a", 0, 0, 0.2853], ["Ni", "3a", 0, 0, 0.7881], ["O", "9b", 0.0151, 0.3148, 0.8824], ["O", "9b", 0.0247, 0.6285, 0.0532]], "relaxed_in": "r²SCAN+U (U = 2.4 eV on Ni)", "starting_structure": "a calculated one from the Alexandria database", "slab": {"atoms": 50, "thickness_A": 19.5, "surface_cell": {"a": 5.37, "b": 5.7, "gamma": 90.0}}}, "values": {"mean_surface_energy_J_per_m2": null, "ionisation_energy_eV": null, "electron_affinity_eV": null}, "ground_state": {"method": "r²SCAN+U", "program": "dft", "energy_above_hull_meV_per_atom": 28, "magnetic_order": "ferrimagnetic"}, "notes_on_the_results": {"notes": ["Those differ slightly, which adds to the error of any difference between the runs, and can by itself fail a check.", "The slab, or the cell that it's set against, may not have kept the crystal's state of spins and orbitals, since the slab has under a quarter of that cell's gap. So its figures are unreliable, and none is given as a value.", "The remaining notes are on the crystal's structure and ground state.", "Its opposed Ni moments are equal, as in an antiferromagnet, and it counts as ferrimagnetic only because no symmetry relates their sites."], "on_the_method": {"known_error": "None applies, since it gives no value."}}, "run_times": {"this_property": ["The learned potential PET-OMat, first guess at the structure, which DFT may not use (10 atoms): 11 s on 4 vCPUs (AMD EPYC).", "The learned potential PET-OMat, screening and relaxations of candidate slabs, 4 runs (at most 96 atoms): from 89 s (1 face) to 4.8 min (14 faces) on 16 vCPUs (AMD EPYC), summing to 12 min.", "r²SCAN+U single point, 2 runs (50 atoms, spin-polarised, cell with vacuum): 2.1 min (16 k-points) and 12 min (121 k-points) on 16 vCPUs.", "r²SCAN+U single point, 5 runs (spin-polarised): from 20 s (10 atoms, 96 k-points) to 50 s (20 atoms, 48 k-points) on 4 vCPUs (AMD EPYC), summing to 2.6 min.", "r²SCAN+U single point, 23 runs (spin-polarised): from 15 s (20 atoms, 56 k-points) to 8.1 min (60 atoms, 77 k-points, cell with vacuum) on 16 vCPUs (AMD EPYC), summing to 68 min.", "r²SCAN+U single point, 3 runs (spin-polarised, cell with vacuum): from 13 min (100 atoms, 60 k-points) to 19 min (120 atoms, 44 k-points) on 32 vCPUs (AMD EPYC), summing to 46 min.", "r²SCAN+U relaxation in a fixed cell, 5 runs (spin-polarised, cell with vacuum): from 44 s (30 atoms, 9 k-points, 7 steps) to 12 min (100 atoms, 15 k-points, 11 steps) on 16 vCPUs (AMD EPYC), summing to 24 min.", "r²SCAN+U single point with band energies, 2 runs (spin-polarised, cell with vacuum): 7.6 min (50 atoms, 110 k-points, bands at 38 k-points) and 9.8 min (100 atoms, 18 k-points, bands at 22 k-points) on 16 vCPUs (AMD EPYC).", "r²SCAN+U single point with band energies (10 atoms, 4×4×4 k-mesh, bands at 1 k-point, spin-polarised): 8 s on 4 vCPUs (AMD EPYC).", "HSE06 single point (10 atoms, 4×4×4 k-mesh, spin-polarised): 26 s on 16 vCPUs (AMD EPYC).", "HSE06 single point, 2 runs (spin-polarised, cell with vacuum): 3.6 min (30 atoms, 16 k-points) and 6.2 min (60 atoms, 6 k-points) on 16 vCPUs (AMD EPYC).", "Together these used 63 vCPU-hours.", "These runs were for 7 cuts of its faces together."]}}